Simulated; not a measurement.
{"formula": "Ca2CoNpO6", "space_group": "P2_1/c", "property": "magnetic ground state among collinear orders", "method": {"name": "r²SCAN+U (U = 2.3 eV on Co and 1 eV on Np)", "program": "dft", "known_error": "On oxides and halides with a U in our tests, it told rightly whether a magnet has a net moment or is an antiferromagnet in 158 of 184, missed measured ordered moments by 0.3 μB on average, and gave an order to 10 of 11 that really have none."}, "notes": ["The moments are spins alone, and a site's is that within a sphere whose radius is about 0.4 of its atom's shortest bond.", "A label such as O3 counts that element's sites, in the structure's order.", "The values with spin–orbit coupling rest on a further run, with no atom moved and the spins started along c. All the others leave it out. A small change in an actinide's spin doesn't show that the coupling matters little.", "The moments on neptunium are the spins alone, without the orbital moment, which opposes the spin and is usually as large or larger. The real moments on neptunium, and their order, may be quite different, or they may vanish.", "In our tests on oxides, the gap in r²SCAN with a U missed measured ones by 0.5 eV on average, and was about as often too wide as too narrow.", "With spin–orbit coupling a gap in r²SCAN+U is usually too narrow, so it needn't be nearer the real one than the gap without."], "caution": "Some of these results are doubtful; see the notes after them.", "structure": {"cell": {"a": 5.551, "b": 5.738, "c": 9.617, "beta": 124.24}, "sites": [["Ca", "4e", 0.2279, 0.0569, 0.7461], ["Co", "2a", 0, 0, 0], ["Np", "2d", 0.5, 0, 0.5], ["O", "4e", 0.1489, 0.199, 0.448], ["O", "4e", 0.2418, 0.7061, 0.4389], ["O", "4e", 0.3618, 0.042, 0.2528]], "relaxed_in": "r²SCAN+U (U = 2.3 eV on Co and 1 eV on Np)", "starting_structure": "a calculated one from the Alexandria database"}, "values": {"magnetic_order": "ferromagnetic", "kind_of_order_is_decided_in_this_method": true, "net_moment_μB_per_formula_unit": 4.0, "magnetisation_T": 0.37, "site_moments_μB": {"Co": 2.58, "Np": 1.17, "O3": -0.03}, "with_spin_orbit": {"sizes_of_spin_moments_μB": {"Co": 2.58, "Np": 1.08}, "net_spin_moment_μB_per_formula_unit": 3.95}, "without_it_on_the_same_k_points": {"sizes_of_spin_moments_μB": {"Co": 2.58, "Np": 1.17}, "net_spin_moment_μB_per_formula_unit": 4.0}, "list_of_orders": [{"order": "parallel spins", "energy_meV_per_magnetic_atom": 0}, {"order": "spins opposed in half of the Co–Np pairs at 3.98 Å, none at 3.99 Å and none of the Co–Co pairs at 5.55 Å", "energy_meV_per_magnetic_atom": 8.5}, {"order": "spins opposed in all of the Co–Np pairs at 3.98 Å, none at 3.99 Å and none of the Co–Co pairs at 5.55 Å", "energy_meV_per_magnetic_atom": 15.2}, {"order": "Co opposed to Np (spins opposed in all of the Co–Np pairs at 3.98 Å, all at 3.99 Å and none of the Co–Co pairs at 5.55 Å) (0.9 μB on Np)", "energy_meV_per_magnetic_atom": 55}]}, "ground_state": {"method": "r²SCAN+U", "program": "dft", "energy_above_hull_meV_per_atom": 27}, "notes_on_the_results": {"notes": ["By their coarse meshes of k-points, the list's energies can be several meV off.", "The pairs that O bridges at over 140° are Co–O–Np at 3.98 Å (144°) and 3.99 Å (146 to 148°).", "This is the lowest state found from 18 collinear starts. The list's distances and energies, per Co or Np atom, are from rougher runs with fewer k-points, on the structure relaxed from parallel spins. With the full k-points, and relaxed only where that promised a gain, the best other state of short period (spins opposed in all of the Co–Np pairs at 3.98 Å, none at 3.99 Å and none of Co–Co at 5.55 Å) lies 15.1 meV per Co or Np atom higher. An order that turns over less often, as with two layers up and two down, or unevenly, as with one spin in four, lies closer to parallel spins, at +8.5 meV per Co or Np atom with the full k-points, but isn't counted as the best other state. The list leaves out further states, from +21 up.", "The electrons with a U may settle in several states, and this is the lowest that a search found in this cell."]}}